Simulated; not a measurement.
{"formula": "Ni2Mo3O8", "space_group": "P6_3mc", "property": "surface energy and band edges", "of": {"face": "(0 0 0 1)", "terminations": ["Ni, with O at 0.58 Å beneath it as cut", "Ni, with 3 O at 1.21 Å beneath it as cut"]}, "method": {"name": "r²SCAN+U (U = 2.4 eV on Ni and 2.7 eV on Mo) on a slab", "program": "dft"}, "notes": ["Those differ slightly, which adds to the error of any difference between the runs, and can by itself fail a check.", "The cut breaks 14.0 Ni–O (1.96 to 2.12 Å) bonds per nm², for the two new faces together.", "The slab's two sides differ, so its energy and stress are their means, and any pair of numbers is in the order of the terminations.", "With a U, the d or f electrons at a face may have several states, and no other was sought.", "The slab is bare and stoichiometric. A learned potential (PET-OMat) chose its cut.", "The remaining notes are on the crystal's structure and ground state.", "A U works against bonds between atoms of Mo or W, and favours moments in their place. There are such bonds in this crystal, whose energy above the hull may therefore be much too high, unless the competing phases have them too.", "In our tests on oxides of divalent Mn or Ni, the gap in r²SCAN with a U was mostly too narrow, by up to 1.8 eV.", "r²SCAN+U can choose the wrong magnetic order, or give one to a crystal that really has none."], "caution": "Some of these results are doubtful; see the notes after them.", "structure": {"cell": {"a": 5.745, "c": 9.937}, "sites": [["Ni", "2b", "1/3", "2/3", 0], ["Ni", "2b", "1/3", "2/3", 0.438], ["Mo", "6c", 0.1455, 0.8545, 0.7007], ["O", "2a", 0, 0, 0.0584], ["O", "2b", "1/3", "2/3", 0.8027], ["O", "6c", 0.1691, 0.8309, 0.3165], ["O", "6c", 0.4886, 0.5114, 0.5843]], "relaxed_in": "r²SCAN+U (U = 2.4 eV on Ni and 2.7 eV on Mo)", "starting_structure": "a calculated one from the Materials Cloud three-dimensional crystals database, as copied in the data set Massive Atomic Diversity", "slab": {"atoms": 78, "thickness_A": 29.8, "surface_cell": {"a": 5.75, "b": 5.74, "gamma": 120.0}}}, "values": {"mean_surface_energy_J_per_m2": null, "ionisation_energy_eV": null, "electron_affinity_eV": null}, "ground_state": {"method": "r²SCAN+U", "program": "dft", "energy_above_hull_meV_per_atom": 127, "magnetic_order": "ferromagnetic", "kind_of_order_is_decided_in_this_method": false}, "notes_on_the_results": {"notes": ["As cut, the slab has an electric field inside, from a polar cut or from charge that passes between its sides, and it wasn't relaxed. Another termination of this face needn't have one. Such a field tilts a slab's levels, and makes its energy depend on its thickness. So its figures are unreliable, and none is given as a value.", "The remaining notes are on the crystal's structure and ground state.", "The magnetic order is undecided, since the lowest states are too close to rank with confidence."], "on_the_method": {"known_error": "None applies, since it gives no value."}}, "run_times": {"this_property": ["The learned potential PET-OMat, first guess at the structure, which DFT may not use (26 atoms): 16 s on 4 vCPUs (AMD EPYC).", "The learned potential PET-OMat, screening and relaxations of candidate slabs, 9 runs: from 9 s (at most 96 atoms) to 9.6 min (at most 200 atoms, 10 faces) on 16 vCPUs, summing to 25 min.", "r²SCAN+U single point, with its SCF unconverged (78 atoms, 16 k-points, spin-polarised, cell with vacuum): 31 min on 16 vCPUs (AMD EPYC).", "r²SCAN+U single point, with its SCF unconverged, 2 runs (spin-polarised, cell with vacuum): 91 min (156 atoms, 8 k-points) and 7.0 h (78 atoms, 16 k-points) on 32 vCPUs.", "r²SCAN+U single point, 2 runs (spin-polarised, cell with vacuum): 65 min (78 atoms, 16 k-points) and 13 h (156 atoms, 8 k-points) on 32 vCPUs (Intel Xeon).", "r²SCAN+U single point, 3 runs (26 atoms, spin-polarised): from 31 s (48 k-points) to 1.7 min (56 k-points) on 4 vCPUs (AMD EPYC), summing to 3.4 min.", "r²SCAN+U single point, 2 runs (spin-polarised, cell with vacuum): 2.2 min (78 atoms, 12 k-points) and 16 min (156 atoms, 8 k-points) on 16 vCPUs (AMD EPYC).", "r²SCAN+U single point, 4 runs (spin-polarised): from 26 s (26 atoms, 72 k-points) to 22 min (78 atoms, 100 k-points, cell with vacuum) on 16 vCPUs (AMD EPYC), summing to 29 min.", "r²SCAN+U single point (182 atoms, 8 k-points, spin-polarised, cell with vacuum): 20 min on 32 vCPUs (AMD EPYC).", "r²SCAN+U single point (26 atoms, 81 k-points, spin-polarised): 37 s on 4 vCPUs (AMD EPYC).", "r²SCAN+U relaxation in a fixed cell, with its SCF unconverged (78 atoms, 6 k-points, spin-polarised, cell with vacuum): 20 min on 16 vCPUs (AMD EPYC).", "r²SCAN+U relaxation in a fixed cell (78 atoms, 6 k-points, spin-polarised, cell with vacuum, 18 steps): 4.1 h on 32 vCPUs (AMD EPYC).", "r²SCAN+U relaxation in a fixed cell (26 atoms, 60 k-points, spin-polarised, 6 steps): 2.4 min on 16 vCPUs (AMD EPYC).", "r²SCAN+U single point, out of memory (182 atoms, 30 k-points, spin-polarised, cell with vacuum): 1.8 min on 32 vCPUs (Intel Xeon).", "r²SCAN+U relaxation in a fixed cell, 2 runs (spin-polarised): 76 s (26 atoms, 81 k-points, 5 steps) and 34 min (104 atoms, 4 k-points, cell with vacuum, 41 steps) on 16 vCPUs (AMD EPYC).", "r²SCAN+U single point with band energies (26 atoms, 48 k-points, bands at 1 k-point, spin-polarised): 33 s on 4 vCPUs (AMD EPYC).", "HSE06 single point with band energies (26 atoms, 48 k-points, bands at 1 k-point, spin-polarised): 2.5 min on 16 vCPUs (AMD EPYC).", "Together these used 923 vCPU-hours.", "These runs were for 6 cuts of its faces together."]}}